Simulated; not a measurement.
{"step": "CH3CH(CH3)OH* → CH3CH(CH3)O* + H*", "face": "Ti₅Si₃(0001)", "about": "Part of a network of reactions for the thermal atomic layer deposition of Ti5Si3 on itself. The slab was cut from the crystal at rev-vdW-DF2's lattice (a = 7.444, c = 5.105 Å), and is 7.7 Å thick, with its lowest 53% of atoms held and Si and Ti outermost. In rev-vdW-DF2 it had the lowest surface energy of 13 endings of 3 low-index faces that aren't polar, each in its smallest cell, at chemical potentials midway between those of the film's equilibria with its two neighbouring solids. It's a magnet in rev-vdW-DF2, with up to 0.3 μB on an atom, and the learned potentials that proposed its structures take no spin. In rev-vdW-DF2's tests of this slab with Cl, CO and an adatom, a finer k-mesh than the energies' moved an energy of adsorption by up to 0.005 eV (0.2%), and more held layers by 0.08 eV (3.8%), where the percentages are of those energies' mean size. The moments lie in the slab's held underside, and the calculated crystal has none. They vary by a few μB a cell with the method and the k-mesh, at little cost in energy. r²SCAN+rVV10 would make the clean slab a stronger magnet, and 10 meV an atom lower than without spin, but that state isn't used.", "method": "Plane-wave PAW DFT in our DFT code. rev-vdW-DF2 made the structures and vibrations, from starts that learned potentials proposed, and r²SCAN+rVV10, optB88-vdW and RPBE are single points on those structures. optB88-vdW is close kin to rev-vdW-DF2, so their agreement shows little, and RPBE has no dispersion, so it binds large fragments too weakly. A star marks what is adsorbed. Each fragment is alone in its cell on a clean face, where a film that grows is crowded and rough. Energies are electronic, with no zero-point energy unless they say so. The slab is Ti54Si36, with its lowest 48 atoms held, in a cell of 1.44 nm² by 25 Å, with a dipole correction. Its k-mesh is 2×2 shifted for structures and 3×3 shifted for energies, which are extrapolated from a Gaussian smearing of 0.2 eV. Each energy had a search for lower electronic states. rev-vdW-DF2's also tested for a magnet, and the other methods have spin only where it found one. Wavenumbers are with the slab held still, so by the reduced mass the stretch of a bond to one of its atoms is too low, by up to about half where that atom is much the lighter. Reactants and products are each at their lowest found, and apart, from runs that aren't among those timed here. Free molecules and solids were relaxed in rev-vdW-DF2 too, in cells and meshes of their own, and each method has one cutoff for them and the slab. Atoms count as bonded within 1.22 times the sum of their covalent radii plus 0.1 Å, and hollows of different stacking aren't told apart.", "search": "The learned potential PET-MAD began 18 scans and 40 guesses with the bonds half made, and refined the lowest, which it also tried at 24 other places. Another learned potential climbed from 32 copies of the lowest tops. DFT tried 3 of the lowest paths, and a lower one may exist. Moves between sites and conformers are taken to be faster than the step. One calculator jumped between all these structures, which is the likely cause of any warning on its trajectory's energy.", "known_errors": ["Against 15 barriers of small molecules on Ru, Rh, Ir and NiAl, derived from measurements (three are those of functionals that match molecular beams, one of them RPBE), the mean absolute error was 0.41 eV (46% of the mean size) in rev-vdW-DF2, 0.50 (55%) in r²SCAN+rVV10, 0.35 (39%) in optB88-vdW and 0.16 (18%) in RPBE. On average rev-vdW-DF2 put the 7 from the gas 0.56 eV (77%) too low, the 5 splittings on the surface 0.29 eV (31%) too low and the 3 recombinations 0.28 eV (22%) too high. In rev-vdW-DF2, 29 differences between them of over 0.2 eV (0.87 on average) were 58% off, and 86% had the right sign. So rev-vdW-DF2 missed our pass mark (0.2 eV and 25%, with differences under 50% off and 85% right in sign). RPBE met it. Trends between faces are barely tested. No measured case had a halogen, a precursor or a large ligand, or was on Mo or a silicide.", "A random 162 steps were searched again on PET-MAD alone, about three times as hard and from another seed. In rev-vdW-DF2 its top was over 0.1 eV lower (about 14% of a typical barrier) in 24, and that much higher in 11. Only 10 of the lower ones were converged saddles that lead to the products, and those were at most 0.5 eV lower.", "As a test of the program alone, VASP made r²SCAN+rVV10 single points on the same structures for 1099 steps of smaller fragments without spin. Its barriers differed from our DFT code's by a mean 0.004 eV (0.6% of their mean size), and by at most 0.03."], "outcome": "The top is a saddle that was converged on DFT's forces, with a negative curvature along its mode. DFT relaxations from its two sides gave the structures before and after it. Those could stop at 0.05 eV/Å, so either may be a shelf and no true minimum. The saddle's mode hardly changes the reacting O–H distance, so it's mainly another motion, such as a turn, a slide or an approach to the slab.", "top_above_the_reactants_eV": {"rev-vdW-DF2": 0.09, "r²SCAN+rVV10": 0.09, "optB88-vdW": 0.13, "RPBE": 0.47, "range": "0.38 eV, 195% of their mean size (0.04 eV without RPBE)"}, "top_above_the_free_molecule_eV": {"rev-vdW-DF2": -1.12, "r²SCAN+rVV10": -1.24, "optB88-vdW": -1.14, "RPBE": -0.03, "range": "1.21 eV, 137% of their mean size (0.12 eV without RPBE)", "signs": "too near zero to tell"}, "reaction_energy_eV": {"rev-vdW-DF2": -2.98, "r²SCAN+rVV10": -3.12, "optB88-vdW": -2.97, "RPBE": -2.33, "range": "0.79 eV, 28% of their mean size (0.15 eV without RPBE)", "signs": "agree"}, "rates": {"about": "By transition-state theory, at kT/h over the highest in free energy of the top and the two sides, with no tunnelling, diffusion or count of equivalent paths. Where two fragments meet, a constant is per site, and is to be multiplied by both coverages. The adsorbate's atoms vibrate harmonically on a rigid slab, with imaginary modes and those under 50 cm⁻¹ raised to that, which understates the entropy of what is loosely bound.", "°C": [200, 300, 400], "forward": {"rev-vdW-DF2_zero_point_change_to_the_top_eV": -0.1, "rev-vdW-DF2_prefactor_over_the_top_at_300_°C_per_s": "5.2e+11", "log10_rate_constant_per_s": {"rev-vdW-DF2": [11.8, 11.7, 11.7], "r²SCAN+rVV10": [11.8, 11.8, 11.8], "optB88-vdW": [11.4, 11.4, 11.5], "RPBE": [7.8, 8.5, 8.9], "range": [4.0, 3.3, 2.9], "range_without_RPBE": [0.4, 0.4, 0.3]}}, "backward": {"rev-vdW-DF2_zero_point_change_to_the_top_eV": 0.02, "rev-vdW-DF2_prefactor_over_the_top_at_300_°C_per_s": "5.7e+12", "log10_rate_constant_per_s": {"rev-vdW-DF2": [-20.3, -14.5, -10.4], "r²SCAN+rVV10": [-21.7, -15.6, -11.4], "optB88-vdW": [-20.6, -14.7, -10.6], "RPBE": [-17.3, -12.0, -8.3], "range": [4.4, 3.6, 3.1], "range_without_RPBE": [1.4, 1.1, 1.0]}}, "from_the_gas": {"about": "Of an ideal gas that is trapped at every collision, and then either leaves or takes this step, on 15 sites a nm².", "collisions_per_site_and_s_at_10_Pa": [10000.0, 9500.0, 8700.0], "log10_chance_per_collision": {"rev-vdW-DF2": [0.0, 0.0, 0.0], "r²SCAN+rVV10": [0.0, 0.0, 0.0], "optB88-vdW": [0.0, 0.0, 0.0], "RPBE": [-4.2, -4.3, -4.3], "range": [4.2, 4.3, 4.3], "range_without_RPBE": [0.0, 0.0, 0.0]}}}, "in_rev-vdW-DF2": {"apart": {"CH3CH(CH3)OH*": "O to 1 Ti", "CH3CH(CH3)O*": "O to 3 Ti", "H*": "H to 3 Ti"}, "along_the_path": {"before": {"eV_against_the_top_on_the_structures_mesh": -0.03, "parting_O11–H12_Å": 1.0, "bonded": "O to 2 Ti"}, "top": {"eV_against_the_top_on_the_structures_mesh": 0.0, "parting_O11–H12_Å": 1.05, "bonded": "O to 2 Ti"}, "after": {"eV_against_the_top_on_the_structures_mesh": -1.77, "parting_O11–H12_Å": 2.41, "bonded": "O to 3 Ti; H to 1 Si and 1 Ti"}}, "at_the_top": {"bonds_to_the_slab_Å": {"O11–Ti(s)": [2.34, 2.37]}, "own_bonds_Å": {"C1–C5": 1.51, "C5–C7": 1.51, "C5–O11": 1.49}, "bader_charge_e": -0.22, "bader_charges_e": {"C1": 0.01, "C5": 0.4, "C7": -0.05, "O11": -1.17}, "work_function_eV": {"clean": 4.54, "with_it": 3.71}, "d_band_centre_of_the_bonded_atoms_when_clean_eV": 0.95, "moment_of_the_cell_μB": {"clean": 2.07, "with_it": 1.87}, "largest_move_of_a_slab_atom_Å": 0.13, "wavenumbers_cm-1": "23i 71 80 116 141 169 227 271 364 401 482 709 740 855 897 908 915 1063 1132 1160 1306 1316 1338 1365 1426 1437 1441 1466 2276 2841 2898 2935 2951 3003 3007 3017", "structure_Å": "C1 0.00 0.00 3.46; H2 -0.36 0.14 4.49; H3 0.95 -0.56 3.51; H4 -0.74 -0.60 2.91; C5 0.19 1.35 2.79; H6 0.97 1.94 3.30; C7 -1.08 2.15 2.66; H8 -1.87 1.56 2.15; H9 -0.89 3.11 2.14; H10 -1.49 2.42 3.65; O11 0.71 1.12 1.41; H12 1.63 0.61 1.41; Ti(s) 0.41 -0.56 -0.20; Ti(s) 2.03 2.25 -0.19"}}, "notes": ["No barrier was sought between the gas and its adsorbed state."], "doubts": ["Some of these results are doubtful; see the notes after them."], "notes_on_the_results": {"doubts": ["CH3CH(CH3)OH* has no spin in r²SCAN+rVV10, which would make the slab a stronger magnet. Its energy includes rev-vdW-DF2's change with spin less the clean slab's, of -0.01 eV.", "CH3CH(CH3)OH* had the program's warning on its electronic state: unconfirmed state.", "CH3CH(CH3)O* has no spin in r²SCAN+rVV10, which would make the slab a stronger magnet. Its energy includes rev-vdW-DF2's change with spin less the clean slab's, of -0.03 eV.", "CH3CH(CH3)O* had the program's warning on its electronic state: unconfirmed state.", "H* has no spin in r²SCAN+rVV10, which would make the slab a stronger magnet. Its energy includes rev-vdW-DF2's change with spin less the clean slab's, of -0.03 eV.", "H* had the program's warning on its electronic state: changed order, unconfirmed state.", "The top has no spin in r²SCAN+rVV10, which would make the slab a stronger magnet. Its energy includes rev-vdW-DF2's change with spin less the clean slab's, of -0.03 eV.", "The top had the program's warning on its electronic state: unconfirmed state."]}, "run_times": ["a search for a fragment's poses with the learned potential PET-MAD (102 atoms): 1,137 s on 16 vCPUs (Intel Xeon).", "a search for a step's saddles with the learned potential PET-MAD (102 atoms): 1,870 s on 16 vCPUs (Intel Xeon).", "rev-vdW-DF2 search for a saddle and its ends in our DFT code, with the learned potential PET-MAD choosing the steps, 2 runs (102 atoms): 2,048 to 2,094 s each on 16 vCPUs (AMD EPYC, Intel Xeon).", "rev-vdW-DF2 relaxation of a slab in our DFT code (90 atoms): 360 s on 16 vCPUs (AMD EPYC).", "rev-vdW-DF2 single point on a slab in our DFT code, with a search for lower electronic states, 4 runs (90 to 102 atoms): 38 to 9,352 s each on 16 vCPUs (AMD EPYC, Intel Xeon).", "r²SCAN+rVV10 single point on a slab in our DFT code, with a search for lower electronic states, 2 runs (90 to 102 atoms): 334 to 354 s each on 16 vCPUs (Intel Xeon).", "optB88-vdW single point on a slab in our DFT code, with a search for lower electronic states (90 atoms): 889 s on 16 vCPUs (AMD EPYC).", "RPBE single point on a slab in our DFT code, with a search for lower electronic states (90 atoms): 1,175 s on 16 vCPUs (AMD EPYC).", "searches for saddles and their ends with a learned potential, and not DFT (102 atoms): 28 s on one shared H100.", "rev-vdW-DF2 single point on a slab in our DFT code, with a search for lower electronic states (102 atoms): 1,036 s on 32 vCPUs (AMD EPYC).", "optB88-vdW single point on a slab in our DFT code, with a search for lower electronic states (102 atoms): 1,311 s on 32 vCPUs (Intel Xeon).", "RPBE single point on a slab in our DFT code, with a search for lower electronic states (102 atoms): 1,166 s on 32 vCPUs (Intel Xeon).", "rev-vdW-DF2 force constants of an adsorbate by finite differences in our DFT code, 2 runs (102 atoms): 1,446 to 6,490 s each on 16 vCPUs (AMD EPYC, Intel Xeon)."]}